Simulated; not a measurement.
{"formula": "V12IrGa3", "space_group": "Pmmm", "property": "Mössbauer parameters", "of": {"nucleus": "193Ir"}, "method": {"name": "r²SCAN", "program": "dft", "known_error": "These runs use the DFT code's usual PAW data, as the ground state did."}, "notes": ["The hyperfine field rests on the calculated magnetic order, leaves out its orbital and dipolar parts, which can be as large, and isn't given as a value. It has hardly been tested at this nucleus, and may be several times off.", "Spin–orbit coupling is left out, which can move the gradients at and beside Ir. In our tests it moved some heavy elements' by next to nothing, and Bi's in Bi₂Se₃ by over half.", "The gradients are those of the magnetic state, whose order, uneven filling of the orbitals or slight distortion can give a site a gradient or an asymmetry that the structure's symmetry forbids."], "caution": "The crystal's structure or ground state is in some doubt; see the notes after the results.", "structure": {"cell": {"a": 4.745, "b": 4.768, "c": 9.531}, "sites": [["V", "2i", 0.2526, 0, 0], ["V", "2j", 0.251, 0, 0.5], ["V", "2r", 0, 0.5, 0.1196], ["V", "2r", 0, 0.5, 0.3696], ["V", "4v", 0.5, 0.2548, 0.2483], ["Ir", "1f", 0.5, 0.5, 0], ["Ga", "1h", 0.5, 0.5, 0.5], ["Ga", "2q", 0, 0, 0.2502]], "relaxed_in": "r²SCAN", "starting_structure": "a calculated one from the Alexandria database"}, "values": {"sites": {"Ir": {"isomer_shift_mm_per_s": 2.55, "quadrupole_splitting_mm_per_s": 0.37, "Vzz_1e21_V_per_m2": 2.41, "asymmetry": 0.19, "Vzz_axis": "at 27° to its shortest bond (to V)", "contact_hyperfine_field_T": null}}}, "ground_state": {"method": "r²SCAN", "program": "dft", "energy_above_hull_meV_per_atom": 25, "magnetic_order": "antiferromagnetic", "kind_of_order_is_decided_in_this_method": false}, "notes_on_the_results": {"notes": ["The parameters are for atoms at rest. Velocities are for the γ ray of 73 keV. The splitting has the sign of eQVzz, for the ground level's tabulated quadrupole moment Q of +751 mb (Stone, IAEA, INDC(NDS)-0833, 2021).", "At Ir the calculation gives a contact hyperfine field of zero.", "By Löwdin's projections in the DFT code, Ir's d orbitals hold 7.86 electrons, and dxy + dx²−y² − (dxz + dyz)/2 − dz² is 0.00, with z along the axis of Vzz. These counts move charge from anions to cations, so they compare only between sites with like neighbours, and to about 0.03 electron. A positive imbalance makes Vzz more positive, but uneven p orbitals, which aren't counted, often outweigh it.", "The isomer shift is against Ir metal, from the density at the nucleus by a straight line that is fitted to the measured shifts of 7 sites. So few sites make the known error itself unsure, and five of them are complex ions, which we calculated in salts of our own choice.", "The remaining notes are on the crystal's structure and ground state.", "The magnetic order is undecided, since the lowest states are too close to rank with confidence. DFT often gives a metal weak moments that the real one lacks, so this one's may not be real.", "In its magnetic order, a distortion strains the crystal by up to 0.5% and shifts atoms by up to 0.05 Å, which is averaged out in the structure that is given."]}, "run_times": {"this_property": ["r²SCAN single point with electric field gradients (16 atoms, 900 k-points, spin-polarised): 11 min on 16 vCPUs (Intel Xeon).", "r²SCAN single point with electric field gradients on a coarser k-mesh as a check (16 atoms, 448 k-points, spin-polarised): 7.3 min on 16 vCPUs (Intel Xeon).", "r²SCAN single point (16 atoms, 448 k-points, spin-polarised): 4.1 min on 16 vCPUs (AMD EPYC).", "Together these used 5.9 vCPU-hours."]}}